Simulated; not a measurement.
{"material": "amorphous Hf₆₂Zr₂₅Sr₁₃ oxide", "family": "amorphous high-κ oxides", "design": {"base": "Hf", "second": "Sr", "second_percent": 13, "third": "Zr", "third_percent": 25, "fourth": null, "fourth_percent": 0, "nitrogen": 0}, "nominal_atomic_percent": {"Hf": 21.6, "O": 65.16, "Sr": 4.53, "Zr": 8.71}, "method": "One cell of this glass, which learned potentials quenched from the melt and DFT then relaxed. One cell's values scatter about the glass's. Springs kept the hot anions from pairing. So fast a quench leaves more disorder than a real glass has, and the composition may really crystallise or unmix. VASP then calculated the cells in r²SCAN+rVV10 at one k-point, without spin. A cell counts as relaxed if no force is over 0.15 eV/Å. A learned potential proposes how the ions follow a strain or a field, and directions in which it slides are pinned. That can leave one cell's modulus a fifth too high. The moduli are Voigt's averages, an upper bound. Neighbours are counted within 1.32 times the cation's usual distance to its three nearest anions, and their means are over the cations. The mean bond length averages each kind of bond's median. The formation energy is from the elements' crystals and molecules, whose runs had their own cutoff and k-meshes, with no correction. The electrons' responses are plain r²SCAN's. The spectrum is of independent electrons on a finer mesh, with the empty bands raised by HSE06's shift. Tauc's line is fitted where α is 30,000 to 200,000 per cm, and no gap is given where it ends well below the cells' lowest transitions. The index is at 633 nm, from ε∞ in a finite field, with that spectrum's dispersion.", "check_against_measurements": {"summary": "Against measurements on dense films and bulk glasses of oxides and oxynitrides, this method's mean error, and its root-mean-square error in a change, were: density 1% low and 5% (45 cases); Young's modulus 18% low and 21% (29 cases); index 1% high and 3% (34 cases); dielectric constant κ 3% low and 37% (76 cases); Tauc gap 13% low and 23% (31 cases, and 1 with no value). Over amorphous materials of all sorts, they were 1% high and 2% for 50 bond lengths, and 1% high and 13% for 53 coordination numbers. No formation energy or thermal conductivity was compared.", "properties": {"density": {"bar": "met", "least_change_taken_as_resolved": "12%"}, "Young's modulus": {"bar": "missed, with an error in a change of 21% (23% among films), against a bar of 11% and 64% for predicting no change", "least_change_taken_as_resolved": "26%"}, "refractive index": {"bar": "missed, with an error in a change of 4.1% among films, against a bar of 3.5% and 19% for predicting no change", "least_change_taken_as_resolved": "7%"}, "dielectric constant κ": {"bar": "missed, with an error in a change of 37% (45% among films), against a bar of 15% and 90% for predicting no change", "least_change_taken_as_resolved": "57%"}, "Tauc gap": {"bar": "missed, with an error in a change of 23%, against a bar of 9% and 39% for predicting no change", "least_change_taken_as_resolved": "26%"}, "mean bond length": {"bar": "missed, with an error in a change of 2.7% among films, against a bar of 2% and 22% for predicting no change", "least_change_taken_as_resolved": "4%"}, "mean coordination number": {"bar": "missed, with an error in a change of 13% (15% among films), against a bar of 10% and 69% for predicting no change", "least_change_taken_as_resolved": "17%"}}}, "atoms_in_the_cell": {"Hf": 22, "O": 66, "Sr": 4, "Zr": 9}, "density_g_per_cm3": 7.996, "youngs_modulus_gpa": 137.793, "mean_coordination": 6.686, "mean_bond_length_angstrom": 2.182, "formation_energy_ev_per_atom": -3.685, "static_dielectric_constant": 21.09, "refractive_index": 2.094, "tauc_gap_ev": 5.337, "bulk_modulus_gpa": 120.974, "shear_modulus_gpa": 52.586, "electronic_dielectric_constant": 4.254, "hse06_gap_between_levels_at_gamma_ev": 5.174, "failures": [], "structure_from_the_learned_potential": {"cubic_cell_side_angstrom": 10.897, "positions_angstrom": {"Hf": [[2.211, 10.607, 4.857], [1.412, 3.841, 7.941], [9.506, 8.508, 6.023], [10.814, 1.233, 10.308], [6.545, 7.303, 3.893], [1.73, 7.124, 6.698], [4.744, 4.961, 9.013], [7.405, 5.815, 6.429], [10.473, 10.635, 2.707], [7.135, 7.542, 9.626], [9.375, 4.884, 10.101], [7.856, 10.225, 0.811], [3.814, 4.964, 2.047], [8.181, 10.445, 8.217], [7.917, 0.262, 4.83], [5.033, 10.587, 3.096], [2.076, 2.24, 2.736], [10.7, 8.597, 9.797], [3.083, 7.317, 9.737], [3.419, 2.185, 10.159], [2.981, 7.855, 3.236], [7.127, 2.424, 9.749]], "O": [[4.214, 0.663, 8.834], [2.935, 0.633, 6.546], [8.833, 4.504, 6.266], [3.554, 0.553, 0.393], [9.731, 6.935, 10.273], [6.427, 8.774, 0.204], [3.548, 5.584, 10.887], [9.188, 1.183, 3.374], [4.697, 6.656, 3.011], [1.425, 8.03, 8.557], [8.31, 7.15, 4.982], [3.401, 9.293, 9.966], [6.983, 0.442, 9.982], [1.063, 0.844, 1.337], [8.934, 0.611, 6.594], [7.666, 9.473, 6.359], [8.657, 9.331, 10.015], [6.455, 9.34, 3.973], [3.056, 3.852, 3.516], [3.453, 0.904, 3.488], [8.376, 3.732, 8.79], [3.52, 3.348, 8.224], [5.992, 0.025, 1.318], [0.921, 0.944, 3.97], [0.36, 3.375, 2.71], [6.393, 1.143, 3.574], [6.281, 9.375, 8.497], [1.549, 2.238, 9.439], [5.289, 3.22, 10.096], [6.458, 5.192, 4.623], [5.753, 7.276, 5.845], [5.901, 4.91, 7.478], [1.397, 9.321, 3.047], [7.568, 6.838, 2.252], [2.875, 3.205, 1.008], [1.067, 10.471, 9.617], [9.359, 0.824, 0.902], [5.198, 6.959, 9.402], [2.765, 7.145, 5.065], [7.345, 5.668, 10.468], [6.727, 1.924, 7.812], [3.067, 5.956, 8.209], [3.879, 9.429, 4.51], [5.709, 0.188, 5.964], [9.53, 5.099, 1.265], [0.026, 2.875, 6.929], [9.874, 9.232, 7.924], [9.77, 9.829, 4.587], [8.205, 3.827, 3.088], [3.743, 8.701, 7.453], [0.316, 4.95, 9.146], [8.777, 9.457, 2.32], [9.268, 1.238, 9.016], [10.43, 3.11, 0.013], [7.992, 7.082, 7.868], [1.416, 9.402, 6.311], [7.777, 2.307, 5.342], [5.637, 4.103, 2.216], [1.609, 7.789, 0.173], [4.942, 2.925, 5.474], [1.671, 5.025, 6.356], [10.842, 9.477, 0.817], [7.89, 3.204, 0.534], [10.832, 7.009, 5.916], [3.791, 9.231, 1.832], [2.138, 6.229, 2.423]], "Sr": [[4.091, 5.163, 5.582], [9.968, 7.4, 2.051], [1.111, 4.952, 0.645], [10.752, 4.628, 4.878]], "Zr": [[9.468, 2.751, 1.942], [8.907, 2.608, 7.08], [6.444, 3.136, 4.106], [4.863, 1.668, 6.972], [7.356, 5.002, 1.568], [2.084, 9.863, 0.789], [2.446, 10.105, 8.014], [5.155, 10.269, 10.392], [5.51, 9.121, 6.506]]}}, "structure_relaxed_by_dft": {"cubic_cell_side_angstrom": 10.852, "positions_angstrom": {"Hf": [[2.187, 10.599, 4.876], [1.456, 3.832, 7.942], [9.413, 8.43, 6.056], [10.775, 1.251, 10.279], [6.457, 7.25, 3.851], [1.715, 7.117, 6.684], [4.845, 4.981, 9.031], [7.399, 5.753, 6.338], [10.437, 10.582, 2.724], [7.222, 7.538, 9.526], [9.324, 4.847, 10.007], [7.818, 10.192, 0.821], [3.765, 4.947, 2.063], [8.147, 10.466, 8.173], [7.92, 0.252, 4.781], [4.996, 10.537, 3.127], [2.067, 2.225, 2.713], [10.63, 8.532, 9.802], [3.102, 7.28, 9.675], [3.437, 2.177, 10.13], [2.938, 7.829, 3.277], [7.14, 2.398, 9.663]], "O": [[4.193, 0.644, 8.815], [2.896, 0.68, 6.558], [8.863, 4.481, 6.147], [3.521, 0.548, 0.42], [9.427, 6.922, 10.007], [6.458, 8.708, 0.169], [3.574, 5.58, 0.012], [9.188, 1.218, 3.377], [4.639, 6.631, 2.993], [1.407, 7.986, 8.539], [8.285, 7.106, 4.852], [3.362, 9.254, 9.963], [6.959, 0.448, 9.994], [1.039, 0.817, 1.334], [8.992, 0.605, 6.526], [7.618, 9.499, 6.297], [8.649, 9.357, 9.97], [6.366, 9.26, 3.989], [3.025, 3.819, 3.539], [3.429, 0.909, 3.495], [8.356, 3.72, 8.668], [3.547, 3.35, 8.217], [5.937, 10.816, 1.331], [0.904, 0.981, 3.969], [0.363, 3.39, 2.661], [6.404, 1.115, 3.513], [6.295, 9.354, 8.448], [1.566, 2.195, 9.389], [5.31, 3.171, 10.051], [6.411, 5.155, 4.584], [5.739, 7.216, 5.823], [5.954, 4.842, 7.452], [1.395, 9.306, 3.085], [7.454, 6.818, 2.181], [2.844, 3.213, 1.0], [1.005, 10.389, 9.643], [9.328, 0.817, 0.904], [5.213, 6.983, 9.335], [2.822, 7.11, 5.103], [7.184, 5.572, 10.301], [6.775, 1.736, 7.759], [3.129, 5.923, 8.166], [3.829, 9.393, 4.538], [5.596, 0.177, 5.86], [9.458, 5.19, 1.207], [0.096, 2.862, 6.896], [9.84, 9.206, 7.898], [9.775, 9.732, 4.592], [8.133, 3.824, 3.016], [3.728, 8.679, 7.476], [0.34, 4.967, 9.12], [8.649, 9.501, 2.427], [9.225, 1.276, 8.985], [10.419, 3.129, 0.005], [7.989, 7.139, 7.664], [1.431, 9.368, 6.318], [7.732, 2.288, 5.305], [5.587, 4.076, 2.176], [1.564, 7.725, 0.152], [4.93, 2.896, 5.448], [1.681, 5.026, 6.366], [10.739, 9.344, 0.92], [7.926, 3.222, 0.458], [10.808, 7.001, 5.797], [3.767, 9.171, 1.86], [2.078, 6.198, 2.487]], "Sr": [[4.079, 5.114, 5.638], [9.785, 7.375, 2.488], [1.075, 5.013, 0.671], [10.835, 4.577, 4.833]], "Zr": [[9.431, 2.751, 1.934], [8.931, 2.59, 6.99], [6.402, 3.104, 4.047], [4.845, 1.646, 6.948], [7.286, 4.989, 1.474], [2.054, 9.794, 0.817], [2.423, 10.082, 8.026], [5.138, 10.194, 10.356], [5.476, 9.072, 6.458]]}}, "run_times": ["melt and quench on the learned potential PET-MAD-S 1.6 (with VASP's single points, to correct its pressure), 6 runs (100 to 103 atoms): 5,939 to 6,882 s each on 4 vCPUs (Intel Xeon).", "r²SCAN+rVV10 relaxation in VASP, 6 runs (100 to 103 atoms): 368 to 2,148 s each on 16 vCPUs (AMD EPYC, Intel Xeon).", "r²SCAN response to a field in VASP, 4 runs (101 to 103 atoms): 888 to 1,944 s each on 16 vCPUs (AMD EPYC, Intel Xeon).", "r²SCAN+rVV10 force constants in VASP, 4 runs (101 to 103 atoms): 550 to 1,330 s each on 16 vCPUs (AMD EPYC).", "r²SCAN+rVV10 elastic constants in VASP, 6 runs (100 to 103 atoms): 977 to 1,794 s each on 16 vCPUs (AMD EPYC, Intel Xeon).", "HSE06 levels in VASP, 4 runs (101 to 103 atoms): 269 to 407 s each on 16 vCPUs (AMD EPYC).", "r²SCAN optical spectrum in VASP, 4 runs (101 to 103 atoms): 460 to 800 s each on 16 vCPUs (AMD EPYC, Intel Xeon)."]}